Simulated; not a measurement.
{"formula": "CoIn6Bi2", "space_group": "P-62m", "property": "plasma frequency and Fermi velocity", "method": {"name": "r²SCAN+rVV10", "program": "The DFT code and BoltzTraP2 26.3.1", "known_error": "In our tests on 28 metals, its plasma frequencies missed the measured ones by 13% in the median and were mostly too high, most of all in the magnets Fe and FeSn, at 1.7 and 2.6 times the measured."}, "notes": ["BoltzTraP2 interpolated the bands from 1485 irreducible k-points. The sums over the Fermi surface are at 300 K, without spin–orbit coupling. The plasma frequency is Drude's, unscreened. All electrons are taken to have one mean free path λ, which isn't calculated. Correlations that make electrons heavier are left out.", "These are the figures of the magnetic order that is given, and can change much with that order.", "The remaining notes are on the crystal's structure and ground state.", "r²SCAN puts the magnetic metals Cr, Fe and Co too low in energy beside many of their compounds, so one that has been made can seem unstable, most of all where that element is among its competing phases.", "r²SCAN+rVV10 can give a metal moments that are too large, or that the real one lacks, and can choose the wrong order."], "caution": "The crystal's structure or ground state is in some doubt; see the notes after the results.", "structure": {"cell": {"a": 7.901, "c": 4.171}, "sites": [["Co", "1a", 0, 0, 0], ["In", "3f", 0.3458, 0, 0], ["In", "3g", 0.7732, 0, 0.5], ["Bi", "2d", "1/3", "2/3", 0.5]], "relaxed_in": "r²SCAN+rVV10", "starting_structure": "a calculated one from the Alexandria database"}, "values": {"plasma_frequency_eV": 3.76, "rms_fermi_velocity_1e5_m_per_s": 5.16, "resistivity_times_mean_free_path_1e-16_ohm_m2": 19.3, "lowest_plasma_frequency_eV": 3.53, "highest_plasma_frequency_eV": 4.18, "resistivity_times_mean_free_path_along_best_axis_1e-16_ohm_m2": 16.4, "resistivity_times_mean_free_path_along_worst_axis_1e-16_ohm_m2": 21.2}, "ground_state": {"method": "r²SCAN+rVV10", "program": "dft", "energy_above_hull_meV_per_atom": 100, "magnetic_order": "antiferromagnetic", "kind_of_order_is_decided_in_this_method": false}, "notes_on_the_results": {"notes": ["The plasma frequency is 3.53 eV in the ab plane and 4.18 along c, with a root mean square of 3.76. On their own k-mesh, these sums have 0.51 states per eV and atom at the Fermi level.", "The resistivity times λ is 21.2 × 10⁻¹⁶ Ω m² in the ab plane and 16.4 along c, with a harmonic mean of 19.3.", "The remaining notes are on the crystal's structure and ground state.", "The magnetic order is undecided, since the lowest states are too close to rank with confidence.", "A non-collinear magnetic order, of which none was calculated, is likely to be lower.", "In its magnetic order, a distortion strains the crystal by up to 1.2% and shifts atoms by up to 0.05 Å, which is averaged out in the structure that is given."]}, "run_times": {"this_property": ["r²SCAN+rVV10 single point with band energies, 11 runs (18 atoms, 288 k-points, spin-polarised): from 1.9 min (bands at 42 k-points) to 13 min (bands at 320 k-points) on 16 vCPUs (Intel Xeon), summing to 62 min.", "BoltzTraP2, band interpolation and Boltzmann transport, 5 runs (18 atoms): from 4 s (24 bands, 42 irreducible k-points) to 22 s (28 bands, 1,485 irreducible k-points) on 4 vCPUs (AMD EPYC), summing to 48 s.", "Together these used 17 vCPU-hours."]}}